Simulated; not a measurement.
{"formula": "Th2PON", "space_group": "P3m1", "property": "Bader charges", "method": {"name": "r²SCAN, with Bader's analysis of the density", "program": "our DFT code", "known_error": "In our tests on over 100 crystals, our DFT code's and VASP's mean charges of an element differed by 0.01 e in the median, and by about 0.3 e at most, in perchlorates, where our DFT code's match a calculation with all the electrons."}, "notes": ["A Bader charge is not an oxidation state: in a salt it's usually smaller, and in an alloy it also counts how the atoms share the space.", "Our own script averages the atoms' charges, and gives any maximum of the density on a bond between two like atoms of a non-metal or metalloid to those atoms.", "The values leave out spin–orbit coupling.", "The remaining notes are on the crystal's structure and ground state.", "The gap in r²SCAN is typically 20 to 30% too narrow, by our tests."], "structure": {"cell": {"a": 4.034, "c": 6.865}, "sites": [["Th", "1a", 0, 0, 0], ["Th", "1b", "1/3", "2/3", 0.4452], ["P", "1c", "2/3", "1/3", 0.714], ["O", "1a", 0, 0, 0.3533], ["N", "1b", "1/3", "2/3", 0.1027]], "relaxed_in": "r²SCAN", "starting_structure": "a calculated one from the Materials Project"}, "values": {"mean_charges_e": {"Th": 2.41, "P": -1.68, "O": -1.39, "N": -1.76}, "mean_basin_volumes_Å3": {"Th": 19.7, "P": 28.1, "O": 13.2, "N": 16.1}}, "ground_state": {"method": "r²SCAN", "program": "our DFT code", "energy_above_hull_meV_per_atom": 0, "magnetic_order": "none"}, "run_times": {"this_property": ["Our DFT code, r²SCAN single point with Bader charges (5 atoms, 450 k-points): 9 s on 4 vCPUs (AMD EPYC)."]}}